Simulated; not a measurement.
{"material": "amorphous Zn₅₆Si₂₄Sn₂₀ oxide", "family": "amorphous oxide semiconductors", "design": {"base": "Zn", "second": "Si", "second_percent": 24, "third": "Sn", "third_percent": 20, "fourth": null, "fourth_percent": 0}, "nominal_atomic_percent": {"O": 59.02, "Si": 9.84, "Sn": 8.2, "Zn": 22.95}, "method": "The learned potential PET-MAD-S 1.6 cooled 6 melts of about 100 atoms (starting temperature 3600 to 3900 K) at 80 to 87 K/ps, with its pressure corrected to DFT's, to 45% of their starting temperature, and then to 300 K in a few ps. r²SCAN+rVV10 then relaxed each glass's atoms and volume at 0 K. Springs kept the hot anions from pairing. So fast a quench leaves more disorder than a real glass has, and the composition may really crystallise or unmix. VASP then calculated the cells in r²SCAN+rVV10 at one k-point, without spin. A cell counts as relaxed if no force is over 0.15 eV/Å. A learned potential proposes how the ions follow a strain or a field, and directions in which it slides are pinned. That can leave one cell's modulus a fifth too high. The moduli are Voigt's averages, an upper bound. Neighbours are counted within 1.32 times the cation's usual distance to its three nearest anions, and their means are over the cations. The mean bond length averages each kind of bond's median. The formation energy is from the elements' crystals and molecules, whose runs had their own cutoff and k-meshes, with no correction. The electrons' responses are plain r²SCAN's. ε∞ is from our DFT code, by perturbation theory on a 3×3×3 mesh, with the cells as VASP had relaxed them. The ions' part of κ is VASP's, with Born charges from a finite field at one k-point. The spectrum is VASP's, of independent electrons on a 3×3×3 mesh, with the empty bands raised by HSE06's shift. Tauc's line is fitted where α is 30,000 to 200,000 per cm, and no gap is given where it ends well below the cells' lowest transitions. The index is at 633 nm, from our DFT code's ε∞, with that spectrum's dispersion.", "check_against_measurements": {"summary": "Against measurements on dense films and bulk glasses of oxides and oxynitrides, this method's mean error, and its root-mean-square error in a change, were: density 1% low and 5% (45 cases); Young's modulus 18% low and 21% (29 cases); index 1% high and 3% (34 cases); dielectric constant κ 3% low and 37% (76 cases); Tauc gap 13% low and 23% (31 cases, and 1 with no value). Over amorphous materials of all sorts, they were 1% high and 2% for 50 bond lengths, and 1% high and 13% for 53 coordination numbers. No formation energy or thermal conductivity was compared. Those cases had ε∞ from VASP's finite field at one k-point, so the index and κ with our DFT code's ε∞ haven't been compared with measurements.", "properties": {"density": {"bar": "met", "least_change_taken_as_resolved": "12%"}, "Young's modulus": {"bar": "missed, with an error in a change of 21% (23% among films), against a bar of 11% and 64% for predicting no change", "least_change_taken_as_resolved": "26%"}, "refractive index": {"bar": "missed, with an error in a change of 4.1% among films, against a bar of 3.5% and 19% for predicting no change", "least_change_taken_as_resolved": "7%"}, "dielectric constant κ": {"bar": "missed, with an error in a change of 37% (45% among films), against a bar of 15% and 90% for predicting no change", "least_change_taken_as_resolved": "57%"}, "mean bond length": {"bar": "missed, with an error in a change of 2.7% among films, against a bar of 2% and 22% for predicting no change", "least_change_taken_as_resolved": "4%"}, "mean coordination number": {"bar": "missed, with an error in a change of 13% (15% among films), against a bar of 10% and 69% for predicting no change", "least_change_taken_as_resolved": "17%"}}}, "density_g_per_cm3": {"mean": 4.973, "standard_error": 0.057, "cells": 6}, "youngs_modulus_gpa": {"mean": 91.343, "standard_error": 4.013, "cells": 6}, "refractive_index": {"mean": 1.903, "standard_error": 0.012, "cells": 4}, "static_dielectric_constant": {"mean": 11.059, "standard_error": 0.292, "cells": 4}, "mean_coordination": {"mean": 4.512, "standard_error": 0.026, "cells": 6}, "mean_bond_length_angstrom": {"mean": 1.933, "standard_error": 0.002, "cells": 6}, "formation_energy_ev_per_atom": {"mean": -2.021, "standard_error": 0.007, "cells": 6}, "reuss_lower_bound_on_youngs_modulus_gpa": 83.562, "neighbours": {"O": {"Si": {"number": 0.669, "median_distance_angstrom": 1.632}, "Sn": {"number": 0.768, "median_distance_angstrom": 2.051}, "Zn": {"number": 1.698, "median_distance_angstrom": 1.998}}, "Si": {"O": {"number": 4.017, "median_distance_angstrom": 1.632}}, "Sn": {"O": {"number": 5.551, "median_distance_angstrom": 2.051}}, "Zn": {"O": {"number": 4.355, "median_distance_angstrom": 1.998}}}, "notes_on_the_results": {"remarks": ["HSE06's highest filled and lowest empty levels at Γ, which may be a defect's, lie 3.29, 2.99, 3.04, 3.10 eV apart in the cells. It puts the six levels on each side of the gap 1.26 eV further apart, on average, than r²SCAN does.", "No Tauc gap is given, since the fitted line ends below the cells' lowest transitions.", "The cells' own indices are 1.894, 1.920, 1.873, 1.924, and those cells' mean density is 4.970 g/cm³."]}, "run_times": ["r²SCAN response to a field in our DFT code, 4 runs (100 atoms): 25 to 33 s each on one H100."]}